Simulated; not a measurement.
{"formula": "Pd7Au3In", "space_group": "P1", "property": "relaxed structure and formation energy", "method": {"name": "r²SCAN", "program": "dft", "known_error": "On alloys and other crystals with few anions or none in our tests, it missed measured formation enthalpies by 0.05 eV per atom and volumes by 1.5% on average. Its competing phases and elements may have used any of our builds. Put on one zero, their energies agreed within 0.13 meV per atom in nine of ten, but about one magnetic run in fifty ended in another state."}, "notes": ["A learned potential took the relaxation's first steps, and DFT finished it. No distortion of lower symmetry was looked for, except any that an order of spins or orbitals brings, so the crystal may be unstable against one.", "The values with spin–orbit coupling rest on a further run, with no atom moved. All the others leave it out.", "The hull is built from a list of measured and predicted phases of these elements, in the same method. Most of those were relaxed by a learned potential and then loosely by DFT, which in a few left the potential's cell as it was.", "In our tests the cohesive energies of 22 transition metals missed by 0.4 eV per atom on average, and a compound carries its elements' errors in proportion.", "The states at the Fermi level are averaged over about 0.1 eV.", "A label such as Pd1 counts that element's sites, in the structure's order.", "The formation energy is relative to fcc Pd (ferromagnetic in r²SCAN, unlike the real metal; the moments lower that metal by about 10 meV per Pd atom), fcc Au and tetragonal In.", "Our list of phases has no other structure of this formula, so none was compared."], "structure": {"cell": {"a": 4.885, "b": 4.918, "c": 7.465, "alpha": 89.98, "beta": 95.97, "gamma": 99.77}, "sites": [["Pd", "1a", 0, 0, 0], ["Pd", "1a", 0.0852, 0.1823, 0.3657], ["Pd", "1a", 0.268, 0.5444, 0.0923], ["Pd", "1a", 0.3572, 0.727, 0.4587], ["Pd", "1a", 0.6264, 0.2733, 0.5472], ["Pd", "1a", 0.7231, 0.4553, 0.9109], ["Pd", "1a", 0.9045, 0.818, 0.6371], ["Au", "1a", 0.4589, 0.9095, 0.8199], ["Au", "1a", 0.539, 0.0916, 0.1856], ["Au", "1a", 0.817, 0.6374, 0.2761], ["In", "1a", 0.167, 0.3622, 0.7261]], "relaxed_in": "r²SCAN", "before_relaxation": {"source": "a calculated one from the Alexandria database", "space_group": "P1", "cell": {"a": 4.936, "b": 4.961, "c": 7.541, "alpha": 90.24, "beta": 95.88, "gamma": 99.69}, "sites": [["Pd", "1a", 0, 0, 0], ["Pd", "1a", 0.0856, 0.1827, 0.3656], ["Pd", "1a", 0.2678, 0.5444, 0.092], ["Pd", "1a", 0.3576, 0.7278, 0.4582], ["Pd", "1a", 0.6264, 0.2738, 0.5468], ["Pd", "1a", 0.724, 0.4561, 0.911], ["Pd", "1a", 0.9042, 0.8183, 0.6369], ["Au", "1a", 0.459, 0.91, 0.8198], ["Au", "1a", 0.5391, 0.092, 0.1852], ["Au", "1a", 0.8172, 0.6378, 0.276], ["In", "1a", 0.1674, 0.3626, 0.7259]]}}, "values": {"formation_energy_eV_per_atom": -0.242, "energy_above_hull_meV_per_atom": 6, "cohesive_energy_eV_per_atom": 4.0, "band_gap_eV": 0.0, "states_at_fermi_level_per_eV_per_atom": 0.42, "unenhanced_sommerfeld_coefficient_mJ_per_K2_per_mol_of_atoms": 0.99, "density_g_per_cm3": 13.71, "volume_Å3_per_atom": 15.98, "magnetic_order": "none", "formation_energy_with_spin_orbit_eV_per_atom": -0.248, "band_gap_with_spin_orbit_eV": 0.0, "states_at_fermi_level_with_spin_orbit_per_eV_per_atom": 0.44, "dimensions_of_bonding": 3, "is_polar": true, "nearest_neighbours_Å": {"Pd–Au": 2.78, "Pd–In": 2.79}, "neighbours": {"Pd1 and Pd3": "5 Au at 2.80 to 2.86 Å, 1 In at 2.81 to 2.84 Å and 6 Pd at 2.81 to 2.85 Å [cuboctahedron]", "Pd2 and Pd4": "1 In at 2.80 to 2.81 Å, 4 Au at 2.81 to 2.84 Å and 7 Pd at 2.80 to 2.85 Å [cuboctahedron]", "Pd5 and Pd7": "2 In at 2.80 to 2.82 Å, 3 Au at 2.78 to 2.87 Å and 7 Pd at 2.80 to 2.86 Å [cuboctahedron]", "Pd6": "2 In at 2.79 and 2.88 Å, 4 Au (1 at 2.81, 1 at 2.82 and 2 at 2.84 Å) and 6 Pd at 2.81 to 2.85 Å [cuboctahedron]", "Au1": "9 Pd at 2.78 to 2.87 Å, 1 Au at 2.84 Å and 2 In at 2.87 and 2.89 Å [cuboctahedron]", "Au2": "9 Pd at 2.81 to 2.86 Å and 3 Au (2 at 2.84 and 1 at 2.85 Å) [cuboctahedron]", "Au3": "10 Pd at 2.80 to 2.85 Å and 2 Au at 2.84 and 2.85 Å [cuboctahedron]", "In": "10 Pd at 2.79 to 2.88 Å and 2 Au at 2.87 and 2.89 Å [cuboctahedron]"}, "lowest_mixture_of_other_formulas": [{"formula": "PdAu", "space_group": "I4_1/amd", "share_of_atoms": 0.545, "formation_energy_eV_per_atom": -0.111, "structure_is_from": "our own calculations"}, {"formula": "Pd4In", "space_group": "I4/m", "share_of_atoms": 0.455, "formation_energy_eV_per_atom": -0.414, "structure_is_from": "our own calculations"}], "energy_above_that_mixture_meV_per_atom": 6}, "notes_on_the_results": {"notes": ["The relaxed crystal is itself among the listed phases, one from Alexandria.", "No lower state came from starting with parallel spins."]}, "run_times": {"relaxation_and_ground_state": ["The learned potential PET-MAD, first guess at the structure, which DFT may not use (11 atoms): 14 s on 4 vCPUs (AMD EPYC).", "r²SCAN single point (11 atoms, 60 k-points, spin-polarised): 34 s on 4 vCPUs (AMD EPYC).", "r²SCAN single point, 4 runs (11 atoms): from 12 s (196 k-points, light settings) to 37 s (540 k-points) on 16 vCPUs, summing to 98 s.", "r²SCAN relaxation, 2 runs (11 atoms): 27 s (224 k-points, 5 steps) and 34 s (540 k-points, 4 steps) on 16 vCPUs (AMD EPYC).", "r²SCAN single point with band energies (11 atoms, 280 k-points, bands at 650 k-points): 75 s on 16 vCPUs (AMD EPYC).", "r²SCAN single point with density of states (11 atoms, 108 k-points, 864-point k-mesh for the density of states): 29 s on 16 vCPUs (AMD EPYC).", "r²SCAN+SOC single point with density of states (11 atoms, 108 k-points, 864-point k-mesh for the density of states): 2.2 min on 16 vCPUs (AMD EPYC).", "Together these used 1.8 vCPU-hours."]}}